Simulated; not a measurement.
{"formula": "Sb2O3", "space_group": "Pccn", "property": "surface energy and band edges", "of": {"face": "(1 1 0)", "termination": "Sb, with O at 0.17 Å beneath it as cut"}, "method": {"name": "r²SCAN on a slab, with HSE06 for the band edges that are marked so", "program": "dft", "known_error": "In our tests on ten faces, ionisation energies were on average 0.4 eV off in HSE06 and 0.8 in r²SCAN, and up to 1.1 and 1.7 too low (MgO), and seven faces' affinities 0.3 and 0.4 eV off on average, and up to 0.9 and 1.2; the surface energy is untested."}, "notes": ["The cut breaks 5.5 Sb–O (2.55 Å) bonds per nm², for the two new faces together.", "The slab is bare and stoichiometric. A learned potential (PET-OMat) chose its cut and starting positions, from which r²SCAN relaxed it, with its middle held. A reconstruction may have been missed.", "The values leave out spin–orbit coupling.", "The remaining notes are on the crystal's structure and ground state.", "The gap in r²SCAN is typically 20 to 30% too narrow, by our tests."], "caution": "Some of these results are doubtful; see the notes after them.", "values": {"surface_energy_J_per_m2": 0.12, "ionisation_energy_eV": 5.3, "electron_affinity_eV": 2.64, "ionisation_energy_hse06_eV": 5.63, "electron_affinity_hse06_eV": 2.44, "gap_at_face_eV": 2.66, "tensile_surface_stress_averaged_over_directions_N_per_m": 0.0, "outer_atoms_move_out_from_slab_middle_A": {"Sb": -0.07}}, "structure": {"cell": {"a": 5.029, "b": 12.519, "c": 5.438}, "sites": [["Sb", "8e", 0.0465, 0.1274, 0.1786], ["O", "4c", 0.25, 0.25, 0.5247], ["O", "8e", 0.152, 0.0592, 0.8567]], "relaxed_in": "r²SCAN", "starting_structure": "a measured one from the Crystallography Open Database", "slab": {"atoms": 100, "thickness_A": 23.3, "surface_cell": {"a": 5.44, "b": 13.49, "gamma": 90.0}}}, "ground_state": {"method": "r²SCAN", "program": "dft", "energy_above_hull_meV_per_atom": 0, "magnetic_order": "none"}, "notes_on_the_results": {"notes": ["The face is weakly bound and r²SCAN lacks long-range dispersion forces, so its surface energy may be too low.", "The remaining notes are on the crystal's structure and ground state.", "The crystal's relaxation moved far from the starting structure."]}, "run_times": {"this_property": ["The learned potential PET-OMat, first guess at the structure, which DFT may not use (20 atoms): 10 s on 4 vCPUs (AMD EPYC).", "The learned potential PET-OMat, screening and relaxations of candidate slabs, 4 runs: from 27 s (at most 128 atoms, 1 face) to 7.0 min (at most 128 atoms, 14 faces) on 16 vCPUs, summing to 15 min.", "r²SCAN relaxation in a fixed cell, 6 runs (cell with vacuum): from 9 s (20 atoms, 12 k-points, 6 steps) to 56 s (100 atoms, 6 k-points, 5 steps) on 16 vCPUs (AMD EPYC), summing to 3.4 min.", "r²SCAN single point, 5 runs (cell with vacuum): from 14 s (40 atoms, 16 k-points) to 48 s (100 atoms, 8 k-points) on 16 vCPUs (AMD EPYC), summing to 2.2 min.", "r²SCAN single point, 7 runs: from 7 s (20 atoms, 9 k-points, cell with vacuum) to 31 s (60 atoms, 3 k-points, cell with vacuum) on 4 vCPUs (AMD EPYC), summing to 1.9 min.", "r²SCAN single point with band energies, 3 runs (cell with vacuum): from 29 s (40 atoms, 16 k-points, bands at 28 k-points) to 96 s (100 atoms, 8 k-points, bands at 18 k-points) on 16 vCPUs (AMD EPYC), summing to 3.3 min.", "r²SCAN single point with band energies, 2 runs (20 atoms, bands at 1 k-point): 11 s (24 k-points) and 13 s (36 k-points) on 4 vCPUs (AMD EPYC).", "HSE06 single point (20 atoms, 36 k-points): 23 s on 16 vCPUs (AMD EPYC).", "HSE06 single point, 3 runs (cell with vacuum): from 20 s (20 atoms, 9 k-points) to 63 s (60 atoms, 3 k-points) on 16 vCPUs (AMD EPYC), summing to 2.3 min.", "Together these used 7.1 vCPU-hours.", "These runs were for 3 cuts of its faces together."]}}